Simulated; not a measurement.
{"formula": "RbSr2Ta3O10", "space_group": "P4/mmm", "property": "Bader charges", "method": {"name": "r²SCAN, with Bader's analysis of the density", "program": "our DFT code", "known_error": "In our tests on over 100 crystals, our DFT code's and VASP's mean charges of an element differed by 0.01 e in the median, and by about 0.3 e at most, in perchlorates, where our DFT code's match a calculation with all the electrons."}, "notes": ["Sites are numbered by element in the order of the structure's list, and are given only where an element's atoms differ by 0.05 e or more.", "A Bader charge is not an oxidation state: in a salt it's usually smaller, and in an alloy it also counts how the atoms share the space.", "Our own script averages the atoms' charges, and gives any maximum of the density on a bond between two like atoms of a non-metal or metalloid to those atoms.", "The values leave out spin–orbit coupling.", "The remaining notes are on the crystal's structure and ground state.", "The gap in r²SCAN is typically 20 to 30% too narrow, by our tests."], "values": {"mean_charges_e": {"Rb": 0.9, "Sr": 1.64, "Ta": 2.97, "O": -1.31}, "charges_of_unlike_sites_e": {"Ta1": 3.02, "Ta2": 2.95, "O1": -1.35, "O2": -1.15, "O3": -1.38, "O4": -1.34}, "mean_basin_volumes_Å3": {"Rb": 28.3, "Sr": 15.8, "Ta": 9.3, "O": 14.8}}, "structure": {"cell": {"a": 3.925, "c": 15.313}, "sites": [["Rb", "1a", 0, 0, 0], ["Sr", "2g", 0, 0, 0.3539], ["Ta", "1d", 0.5, 0.5, 0.5], ["Ta", "2h", 0.5, 0.5, 0.2145], ["O", "2e", 0, 0.5, 0.5], ["O", "2h", 0.5, 0.5, 0.0989], ["O", "2h", 0.5, 0.5, 0.3722], ["O", "4i", 0, 0.5, 0.2415]], "relaxed_in": "r²SCAN", "starting_structure": "a calculated one, made by putting other elements into a structure from the Materials Project or the Crystallography Open Database and relaxing it with the learned potential PET-OMat"}, "ground_state": {"method": "r²SCAN", "program": "our DFT code", "energy_above_hull_meV_per_atom": 7, "magnetic_order": "none"}, "run_times": {"this_property": ["Our DFT code, r²SCAN single point with Bader charges (16 atoms, 196 k-points): 18 s on 4 vCPUs (AMD EPYC)."]}}